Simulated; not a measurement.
{"formula": "AgSnO(AsO4)", "space_group": "C2/c", "property": "point defect", "of": {"defect": "Al on Sn's site"}, "method": {"name": "r²SCAN supercell at one k-point, searched from several starting structures in PBEsol, relaxed in VASP, given its energies by single points in our DFT code, corrected for its size, and set against HSE06's band edges", "program": "VASP 6.6.1 for the supercells' structures, with our DFT code for their energies, our DFT code for the band edges and the permittivity, and pydefect 0.10.1 for the correction", "known_error": "Twenty-four acceptors' levels were 0.26 eV from measured ones on average, and mostly too deep, and localised holes were up to 0.8 eV too deep; formation energies were 0.5 eV off for Schottky and Frenkel pairs, nearly all in halides, and a like calculation of neutral oxygen vacancies was 0.8 eV off. All those tests but the oxygen vacancies' had VASP's energies for the supercells, and not our DFT code's. The cells weren't relaxed again in our DFT code, which would usually change the energies only slightly. A capture's relaxation and emission peak are more sensitive to that."}, "notes": ["Charges from +1 to −1 were calculated, in a supercell of 80 atoms whose images lie 10.4 Å apart. There, at one mean-value k-point, away from Γ, VASP relaxed nine defect structures with PBEsol, and then, with r²SCAN, the best at each charge that the defect held. A relaxation stops, often at its first step in the second functional, once it is predicted to gain under 4 meV more in the first or 8 meV in the second, and that gain is counted. One that runs out of steps may have up to 50 meV left. The size correction (after Kumagai and Oba) uses a static permittivity of 9.2 to 11.6 by axis.", "Only the nearest neighbours are listed, so longer bonds may be left out.", "The remaining notes are on the crystal's structure and ground state.", "r²SCAN puts Cu's and Ag's filled d levels too high, so such a compound's gap is typically 0.8 to 1.5 eV too narrow, and can close."], "caution": "Some of these results are doubtful; see the notes after them.", "values": {"host_band_gap_eV": 2.3, "stable_charges": [0, -1], "further_charges_may_be_stable": true, "transition_levels": [{"charges": "0/-1", "above_valence_band_eV": 1.27, "below_conduction_band_eV": 1.03, "kind": "hole localised at the defect"}], "formation_energy_with_fermi_level_at_valence_band_top_eV": {"0": 1.14, "-1": 2.4}, "formation_energy_with_fermi_level_in_mid_gap_eV": 1.14, "growth_for_these_energies": {"chemical_potentials_from_elements_at_0_K_eV": {"Al": -6.99, "Sn": -3.51}, "in_equilibrium_with": ["elemental Ag", "solid SnO₂ from the Materials Project", "solid SnAs₂O₇ (structure by analogy)", "solid Ag₃AsO₄ (structure by analogy)", "solid AlAsO₄ from the Materials Project"]}, "unpaired_electrons": {"0": 1, "-1": 0}, "capture_of_a_carrier": {"charge_before": 0, "captures": "electron", "zero_phonon_line_eV": 1.03, "relaxation_energy_eV": 0.77, "mean_phonon_energy_meV": 56, "huang_rhys_factor": 13.7, "classical_barrier_to_nonradiative_capture_eV": 0.02, "emission_peak_if_radiative_eV": null, "emission_width_at_300_K_eV": null}}, "structure": {"cell": {"a": 6.998, "b": 9.05, "c": 7.32, "beta": 114.95}, "sites": [["Ag", "4e", 0, 0.3321, 0.25], ["Sn", "4a", 0, 0, 0], ["As", "4e", 0, 0.6819, 0.25], ["O", "4e", 0, 0.0788, 0.25], ["O", "8f", 0.1032, 0.2114, 0.6235], ["O", "8f", 0.1838, 0.4315, 0.9159]], "relaxed_in": "r²SCAN", "starting_structure": "a calculated one from the Alexandria database"}, "ground_state": {"method": "r²SCAN", "program": "our DFT code", "energy_above_hull_meV_per_atom": 2, "magnetic_order": "none"}, "notes_on_the_results": {"notes": ["Aligned by the mean electrostatic potential, HSE06's valence-band top lies 0.92 eV below r²SCAN's, and its conduction-band bottom 0.35 eV above r²SCAN's, whose gap is 1.02 eV with the supercell's settings. These values leave out spin–orbit coupling, which narrows the ground state's gap by 0.05 eV. Unless it is said below, a deep level stays put while those edges move, so its depth changes by that edge's shift.", "The formation energies and levels are from single points in our DFT code with r²SCAN, at the same k-point, on the structures that VASP relaxed: the perfect cell's and the defect's at charges of +1, 0 and −1, and also as the trapped hole distorts it. The elements' energies are our DFT code's too, as the chemical potentials are. The structures, the spins, the orbitals that decide which states count and the relaxation that follows a capture are VASP's. So are r²SCAN's own gap and band edges above, and the energy by which the perfect crystal traps a carrier, which therefore compares only roughly with the energies here.", "At the level (0/−1) the hole is localised on a single Ag (one with 6 O neighbours). Its energy is taken from the orbital that it empties, in the distorted cell with that orbital filled, since r²SCAN would spread it out, and moves with the valence-band top from r²SCAN to HSE06. It isn't known whether the defect can turn positive, since no starting structure put a second hole into the first one's distortion.", "At a charge of −1, it has 6 O at 1.83 to 2.01 Å, where Sn had 6 O at 1.96 to 2.12 Å. At a charge of 0 the defect has the localised hole. 68% of its orbital is on one Ag, with 16% on one O nearby. The Ag's 6 bonds to O, of 2.30 to 2.62 Å, change by between −0.21 and +0.22 Å. The Ag moves 0.22 Å relative to those neighbours.", "By these energies the crystal can't form from O₂ at 1000 K and 1 bar (−1.10 eV for O), so, of the growths that its competing phases allow, the one that needs the least of that gas is taken, whether or not it is the best. These energies put the crystal 2 meV per atom above its competing phases of other formulas, which is within the functional's error, so it is taken as level with them, which narrows the chemical potentials' range or fixes them.", "At a charge of 0 the defect can capture an electron from the conduction-band bottom, which frees 1.03 eV. The atoms then move, by 3.1 amu^½ Å in mass-weighted distance, and give 0.77 eV to phonons, so the emission peaks at 0.26 eV. Of that relaxation, 0.27 eV is the correction for the cell's size, mostly for the ions' polarisation beyond it. The motion and its forces are only those within the cell. By the forces that set off that motion, the phonons' mean energy is 56 meV, and so the Huang–Rhys factor is 14. That makes the band 0.49 eV wide at half its height in the cold, and 0.55 eV at 300 K. The two states' parabolas cross 0.02 eV up, which is the classical barrier to capture without light. Any error in HSE06's gap passes into these energies. Stiff modes rule the phonons' mean energy, so the Huang–Rhys factor is a lower bound. By these energies so much of what the capture frees goes to phonons that it would hardly give light, so its peak and width are only for information. In our tests in GaN, this method's emission peaks were 0.15 to 0.9 eV too low.", "By this method a hole also traps itself in the perfect crystal, by 0.68 eV, so no more than the rest of its depth binds it to the defect.", "With the Fermi level at the valence-band top, the formation energy is 2.41 eV at a charge of +1. By these runs that charge is never stable, and in a larger cell the defect may not keep it."]}, "run_times": {"this_property": ["Our DFT code, r²SCAN single point (16 atoms, 45 k-points): 6 s on 4 vCPUs (AMD EPYC).", "Our DFT code, HSE06 single point with band energies (16 atoms, 84 k-points, bands at 2 k-points): 1.9 min on 16 vCPUs (AMD EPYC).", "Our DFT code, r²SCAN single point with band energies (16 atoms, 100 k-points, bands at 4 k-points): 13 s on 4 vCPUs (AMD EPYC).", "Our DFT code, r²SCAN DFPT Γ-point phonons, permittivity and Born charges with their ground state (16 atoms, 120 k-points, further k-points of its own for the field's response): 1.8 min on 16 vCPUs (AMD EPYC).", "pydefect, finite-size charge corrections, 19 runs: 1 to 4 s each on 4 vCPUs (AMD EPYC), summing to 45 s.", "Our DFT code, r²SCAN single point, 5 runs (80 atoms, 1 k-point): from 32 s to 71 s (spin-polarised) on 4 vCPUs (Intel Xeon), summing to 3.7 min.", "Our DFT code, r²SCAN single point with band energies (16 atoms, 100 k-points, bands at 15 k-points): 22 s on 4 vCPUs (Intel Xeon).", "Its runs, timed or not, include those on the perfect crystal, and any on an element, but not those behind its hull of competing phases."]}}